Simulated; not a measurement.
{"formula": "Ca2CuGa", "space_group": "P2_1/m", "property": "orbital make-up of the electronic states", "method": {"name": "r²SCAN, with Löwdin's projections of the states", "program": "our DFT code", "known_error": "In our tests on 61 crystals, our DFT code and VASP agreed within 0.05 eV on a centre and 1 point on a share nine times in ten, but another choice of orbitals often changes a share by 10 to 60% of itself, and typically moves a centre by 0.1 eV, or by 0.3 for an early metal's d and 0.7 for a metal's p."}, "notes": ["Our DFT code projects the states on free atoms' orbitals, made orthogonal by Löwdin's method, and our own script averages over energy, so counts and shares are approximate.", "A shell's centre is the mean energy of the middle 80% of its filled states, over all its element's atoms, and its marks are the means around their 10% and 90% points. Its count includes its share of the bonds, so a formally empty shell has one too.", "Energies are from the Fermi level, and states are counted down to −12 eV, or −17 for Ga 4s and Ga 4p. A shell may have gaps between its marks, so its centre is a mean and needn't be a level. Weight in a distant band can pull a mark far out, and the centre too.", "Densities of states are of both spins, and are converged to about 5%, except beside narrow peaks and in dips. Those at the Fermi level are averaged over about 0.1 eV, so beside a steep edge they take in its tail.", "The rest of the states lies in shells that aren't named, such as most elements' outer s, or in no orbital, as between the atoms. Most metals' empty p shells aren't projected on, so their neighbours' counts and shares take in part of that weight.", "The empty d shell of Ca is projected on for the shares, and not for the counts.", "The d shell of Ca is wide enough to take in part of the neighbours' states, so its weight at the Fermi level can be too high."], "values": {"filled_shells": {"Cu 3d": {"electrons_per_atom": 9.8, "centre_eV": -3.07, "lower_mark_eV": -3.4, "upper_mark_eV": -2.7}, "Ga 4s": {"electrons_per_atom": 1.6, "centre_eV": -6.13, "lower_mark_eV": -7.3, "upper_mark_eV": -2.2}, "Ga 4p": {"electrons_per_atom": 3.4, "centre_eV": -1.64, "lower_mark_eV": -3.7, "upper_mark_eV": -0.3}}, "states_at_the_fermi_level_per_eV_per_atom": 0.5, "mean_states_per_eV_per_atom_in_ranges_from_the_fermi_level": {"−1.5 to 0 eV": 0.51, "−0.3 to 0 eV": 0.58, "0 to 0.3 eV": 0.61, "0 to 1.5 eV": 0.73}, "shares_at_the_fermi_level_percent": {"Ca 3d": 39, "Ga 4p": 35, "Cu 3d": 4, "Ga 4s": 1, "the rest": 20}, "states_at_the_fermi_level_per_eV_per_atom_of_its_element": {"Ca 3d": 0.39, "Cu 3d": 0.079, "Ga 4s": 0.028, "Ga 4p": 0.7}}, "structure": {"cell": {"a": 5.71, "b": 4.287, "c": 8.526, "beta": 105.2}, "sites": [["Ca", "2e", 0.2131, 0.25, 0.4278], ["Ca", "2e", 0.7167, 0.25, 0.9287], ["Cu", "2e", 0.1737, 0.25, 0.7766], ["Ga", "2e", 0.6618, 0.25, 0.2783]], "relaxed_in": "r²SCAN", "starting_structure": "a calculated one from the Alexandria database"}, "ground_state": {"method": "r²SCAN", "program": "our DFT code", "energy_above_hull_meV_per_atom": 31, "magnetic_order": "none"}, "notes_on_the_results": {"notes": ["Within 1.5 eV of the Fermi level the density of states, per eV and atom and averaged over about 0.1 eV, is highest (0.92) at +1.35 eV. Within 1.5 eV of the Fermi level it is lowest (0.32) at −1.35 eV."]}, "run_times": {"this_property": ["Our DFT code, r²SCAN single point with density of states, 2 runs (8 atoms, 280 k-points, 1,440-point k-mesh for the density of states): 31 to 33 s each on 16 vCPUs (AMD EPYC).", "Of these, the runs added for the analysis of the shells (methods run: r²SCAN) used 8.8 vCPU-minutes.", "Of these, the runs added for the analysis of the Fermi level (methods run: r²SCAN) used 8.3 vCPU-minutes.", "A calculation may also rest on runs that weren't added for it."]}}